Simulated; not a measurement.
{"formula": "C12H8O2N4", "space_group": "C2/m", "property": "effective masses", "method": {"name": "r²SCAN+rVV10 without spin–orbit coupling or phonons, as the bare bands' conductivity masses, averaged over each edge's carriers at 300 K", "program": "The DFT code and BoltzTraP2 26.3.1", "known_error": "We have no test on crystals of molecules or on bands as narrow as its electrons', whose masses depend strongly on the functional, and whose real carriers often hop as small polarons."}, "notes": ["A carrier's mass is the harmonic mean over directions.", "The distance to the next band is the least at one k-point, among the states within 0.1 eV of the edge.", "A density-of-states mass gives the effective density of states at 300 K, and can lie under the conductivity mass where a band isn't parabolic.", "Coordinates of k are in the reciprocal axes of the conventional cell."], "caution": "The crystal's structure or ground state is in some doubt; see the notes after the results.", "structure": {"cell": {"a": 7.933, "b": 6.091, "c": 10.119, "beta": 99.57}, "sites": [["C", "4i", 0.0739, 0, 0.2942], ["C", "4i", 0.2115, 0, 0.4025], ["C", "4i", 0.3188, 0, 0.9754], ["C", "4i", 0.3551, 0, 0.3442], ["C", "4i", 0.3969, 0, 0.1046], ["C", "4i", 0.4116, 0, 0.8636], ["H", "4i", 0.062, 0, 0.704], ["H", "4i", 0.1805, 0, 0.9507], ["H", "4i", 0.2071, 0, 0.5085], ["H", "4i", 0.4892, 0, 0.3839], ["O", "4i", 0.334, 0, 0.748], ["N", "4i", 0.1266, 0, 0.177], ["N", "4i", 0.3013, 0, 0.2079]], "relaxed_in": "r²SCAN+rVV10", "starting_structure": "a measured one from the Crystallography Open Database"}, "values": {"electron_mass_mₑ": 4.7, "electron_masses_by_direction_mₑ": {"at 3° from a": 2.9, "along b": 5.1, "at 3° from the normal to the ab plane": 9.3}, "electron_density_of_states_mass_mₑ": 3.7, "effective_density_of_conduction_states_at_300_K_per_cm3": 1.8e+20, "conduction_bottom_at": "zone-boundary point k = (0, 0, 0.5)", "distance_to_the_next_conduction_band_eV": 2.1, "hole_mass_mₑ": 2.7, "hole_masses_by_direction_mₑ": {"at 5° from a": 1.4, "along b": 3.2, "at 5° from the normal to the ab plane": 9.6}, "hole_density_of_states_mass_mₑ": 2.9, "effective_density_of_valence_states_at_300_K_per_cm3": 1.2e+20, "valence_top_at": "zone-boundary point k = (1, 0, 0)", "distance_to_the_next_valence_band_eV": 0.35}, "ground_state": {"method": "r²SCAN+rVV10", "program": "dft", "energy_above_hull_meV_per_atom": 347, "magnetic_order": "none"}, "notes_on_the_results": {"notes": ["The remaining notes are on the crystal's structure and ground state.", "Its volume ends 6% smaller than in the measured structure from which it began. The calculation leaves out thermal and zero-point expansion.", "In our tests on crystals of molecules, so narrow a gap in r²SCAN+rVV10 was typically 25 to 40% narrower than HSE06's, which may itself be too narrow."]}, "run_times": {"this_property": ["r²SCAN+rVV10 single point with band energies, 5 runs (26 atoms, 42 k-points): from 5 s (bands at 70 k-points) to 15 s (bands at 292 k-points) on 16 vCPUs (AMD EPYC), summing to 52 s.", "BoltzTraP2, band interpolation and Boltzmann transport (26 atoms, 3 bands, 410 irreducible k-points): 4 s on 4 vCPUs (AMD EPYC).", "Together these used 14 vCPU-minutes."]}}